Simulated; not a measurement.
{"formula": "Cs2KTl3F6", "space_group": "C2/m", "property": "refractive index and optical absorption", "method": {"name": "r²SCAN by independent particles, moved to HSE06's gap, without excitons, local fields, phonons or spin–orbit coupling", "program": "dft", "known_error": "In our tests on 54 crystals with direct gaps over 1.2 eV, it missed the refractive index measured below the gap by 3% on average, while Abbe numbers were about a quarter too high, and absorption near the edge was often only half the measured."}, "notes": ["If p, d or f levels of Tl form a band edge, spin–orbit coupling mixes them, which can brighten a weak or forbidden transition, though not one that parity forbids, and can shrink the spread between polarisations.", "The onsets share the error of HSE06's gap. In our tests on ten halides of Tl or Pb, HSE06 without spin–orbit coupling missed the measured gap by 0.3 eV on average, either way.", "In our tests on five halides of Tl or Pb, HSE06's gap with the coupling was 0.4 to 1.0 eV narrower than the measured one.", "Coordinates of k are in the reciprocal axes of the conventional cell.", "The remaining notes are on the crystal's structure and ground state.", "Without spin–orbit coupling, the gap in r²SCAN of a halide of Tl or Pb is typically about 10% too narrow.", "With spin–orbit coupling a gap in r²SCAN is usually too narrow, so it needn't be nearer the real one than the gap without."], "caution": "Some of these results are doubtful; see the notes after them.", "values": {"refractive_index_at_long_wavelengths": 1.74, "electronic_permittivity": 3.02, "refractive_index_at_589_nm": 1.78, "refractive_index_at_589_nm_by_polarisation": {"at 24° from c": 1.76, "at 36° from a": 1.78, "along b": 1.79}, "birefringence_at_long_wavelengths": 0.018, "birefringence_at_589_nm": 0.024, "abbe_number": 28, "onset_of_direct_absorption_at_1_per_μm_eV": 4.61, "onset_above_band_gap_eV": 0.03, "onset_of_direct_absorption_at_10_per_μm_eV": 4.95, "direct_absorption_at_589_nm_per_μm": 0, "efficiency_of_an_ideal_solar_cell_0.5_μm_thick_by_direct_absorption_percent": 0.0}, "structure": {"cell": {"a": 17.727, "b": 3.989, "c": 8.048, "beta": 101.63}, "sites": [["Cs", "4i", 0.3299, 0, 0.6867], ["K", "2a", 0, 0, 0], ["Tl", "2c", 0, 0, 0.5], ["Tl", "4i", 0.3445, 0, 0.176], ["F", "4i", 0.146, 0, 0.039], ["F", "4i", 0.1552, 0, 0.5702], ["F", "4i", 0.4913, 0, 0.2332]], "relaxed_in": "r²SCAN", "starting_structure": "a calculated one from the Alexandria database"}, "ground_state": {"method": "r²SCAN", "program": "dft", "energy_above_hull_meV_per_atom": 38, "magnetic_order": "none"}, "notes_on_the_results": {"notes": ["Every transition is moved up by 0.73 eV, which makes the least direct gap 4.61 eV, as in HSE06. The band gap in HSE06 is 4.59 eV, and without phonons nothing is absorbed between the two.", "The transition across r²SCAN's least direct gap, at the zone-boundary point k = (0.5, 0.5, −0.5), is weak: its Kane energy 2|p|²/m is 0.59 eV, as a mean over polarisations. That is summed over the 2 transitions within about 0.03 eV of the lowest. The first transition at that point whose mean Kane energy is 1 eV or more lies 0.30 eV higher.", "Some polarisation reaches 1 per μm at 4.61 eV, and at 4.96 eV all of them do, a spread of 0.35 eV. The first polarisation lies at 36° from a and the last at 35° from c, 79° apart.", "Up to 12 eV, the mean ε₂, smoothed by 0.1 eV, has peaks of 2.8 at 5.9 eV, 3.3 at 6.9 eV and 2.1 at 10.0 eV.", "Spin–orbit coupling, which is left out, narrows the least direct gap by 0.20 eV, and may move the onsets by as much."]}, "run_times": {"this_property": ["HSE06 single point with band energies (12 atoms, 25 k-points, bands at 7 k-points): 17 s on 16 vCPUs (Intel Xeon).", "r²SCAN single point with independent-particle optics (12 atoms, 80 k-points, 106 bands, k·p interpolation between the k-points): 2.2 min on 4 vCPUs (Intel Xeon).", "r²SCAN single point with independent-particle optics (12 atoms, 80 k-points, 1 k-point for the optics, 27 empty bands): 28 s on 4 vCPUs (Intel Xeon).", "Together these used 15 vCPU-minutes."]}}